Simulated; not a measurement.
{"formula": "Ti4Co2Zn5", "space_group": "P2/m", "property": "Bader charges", "method": {"name": "r²SCAN, with Bader's analysis of the density", "program": "our DFT code", "known_error": "In our tests on over 100 crystals, our DFT code's and VASP's mean charges of an element differed by 0.01 e in the median, and by about 0.3 e at most, in perchlorates, where our DFT code's match a calculation with all the electrons."}, "notes": ["Sites are numbered by element in the order of the structure's list, and are given only where an element's atoms differ by 0.05 e or more.", "A Bader charge is not an oxidation state: in a salt it's usually smaller, and in an alloy it also counts how the atoms share the space.", "Our own script averages the atoms' charges, and gives any maximum of the density on a bond between two like atoms of a non-metal or metalloid to those atoms.", "Electrons between the atoms, as in an electride, count as an atom's unless the density has a maximum there.", "The remaining notes are on the crystal's structure and ground state.", "r²SCAN puts the magnetic metals Cr, Fe and Co too low in energy beside many of their compounds, so one that has been made can seem unstable, most of all where that element is among its competing phases.", "r²SCAN can give a metal moments that are too large, or that the real one lacks, and can choose the wrong order."], "values": {"mean_charges_e": {"Ti": 1.25, "Co": -1.24, "Zn": -0.51}, "charges_of_unlike_sites_e": {"Ti1": 1.3, "Ti2": 1.21, "Zn1": -0.44, "Zn2": -0.49, "Zn3": -0.56}, "mean_basin_volumes_Å3": {"Ti": 11.0, "Co": 15.3, "Zn": 17.3}}, "structure": {"cell": {"a": 6.669, "b": 2.881, "c": 8.394, "beta": 93}, "sites": [["Ti", "2m", 0.2725, 0, 0.5514], ["Ti", "2m", 0.3456, 0, 0.1364], ["Co", "2n", 0.4299, 0.5, 0.3573], ["Zn", "1b", 0, 0.5, 0], ["Zn", "2n", 0.0507, 0.5, 0.312], ["Zn", "2n", 0.303, 0.5, 0.8427]], "relaxed_in": "r²SCAN", "starting_structure": "a calculated one from the Alexandria database"}, "ground_state": {"method": "r²SCAN", "program": "our DFT code", "energy_above_hull_meV_per_atom": 108, "magnetic_order": "antiferromagnetic"}, "run_times": {"this_property": ["Our DFT code, r²SCAN single point with Bader charges (22 atoms, 288 k-points, spin-polarised): 2.1 min on 16 vCPUs (AMD EPYC)."]}}